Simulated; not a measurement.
{"formula": "CsY2InS4", "space_group": "P-6m2", "property": "spin–orbit splittings at the band edges", "method": {"name": "r²SCAN with spin–orbit coupling", "program": "dft", "known_error": "In our tests on 11 semiconductors with no atom heavier than tellurium, r²SCAN's split-off energies were typically 5% under the measured ones (in Carrier and Wei, arXiv:cond-mat/0403409), while its gaps are usually too narrow, and its spin splittings have had only one test against measurement (Sakano et al., arXiv:1205.3005)."}, "notes": ["The bands, and so the gap, were made self-consistent with spin–orbit coupling, with no atom moved.", "Coordinates of k are in the reciprocal axes of the conventional cell.", "The remaining notes are on the crystal's structure and ground state.", "The gap in r²SCAN+rVV10 is typically 20 to 30% too narrow, by our tests."], "values": {"r²SCAN_gap_without_the_coupling_eV": 1.77, "r²SCAN_gap_with_the_coupling_eV": 1.77, "valence_top_at": "A", "conduction_bottom_at": "near k = (0.5, 0, 0.33)", "valence_spin_splitting_meV": 0, "valence_spin_splitting_coefficient_α_eV_Å": "under 0.05", "conduction_spin_splitting_meV": 1, "conduction_spin_splitting_coefficient_α_eV_Å": "under 0.05"}, "structure": {"cell": {"a": 4.009, "c": 15.467}, "sites": [["Cs", "1a", 0, 0, 0], ["Y", "2h", "1/3", "2/3", 0.2606], ["In", "1f", "2/3", "1/3", 0.5], ["S", "2g", 0, 0, 0.3572], ["S", "2i", "2/3", "1/3", 0.1643]], "relaxed_in": "r²SCAN+rVV10", "starting_structure": "a calculated one from the Open Quantum Materials Database"}, "ground_state": {"method": "r²SCAN+rVV10", "program": "dft", "energy_above_hull_meV_per_atom": 49, "magnetic_order": "none"}, "notes_on_the_results": {"notes": ["Without the coupling, neither edge is a threefold level that lies clear of the other bands, so no split-off energy is given.", "Spins at the valence edge: the band's two branches lie within 1 meV of each other. Near A they have no splitting that is linear in k, or one with a coefficient under 0.05 eV Å.", "Spins at the conduction edge: the band's two branches lie 1.3 meV apart. The edge lies 0.068 Å⁻¹ from L, where time reversal makes them meet, and under 1 meV lower than the band there. Near L they have no splitting that is linear in k, or one with a coefficient under 0.05 eV Å. The fit gives about 0.012, which is too small to be resolved here."]}, "run_times": {"this_property": ["r²SCAN single point, 2 runs (8 atoms): 7 s (72 k-points) and 11 s (243 k-points) on 4 vCPUs (Intel Xeon).", "r²SCAN single point with band energies, 2 runs (8 atoms, 72 k-points): 21 s (bands at 25 k-points) and 29 s (bands at 48 k-points) on 4 vCPUs (Intel Xeon).", "r²SCAN+SOC single point with band energies (8 atoms, 72 k-points, with a search for the band edges over many further k-points): 27 s on 16 vCPUs (Intel Xeon).", "Together these used 12 vCPU-minutes."]}}